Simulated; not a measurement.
{"material": "amorphous LaTaO₄ on GaSb", "family": "amorphous insulators on silicon, germanium and other cubic channels", "design": {"channel": "GaSb", "host": "La", "guest": "Ta", "share": 0.5, "nitrogen": 0}, "what": "one periodic stack of amorphous LaTaO₄ and GaSb(001), with two interfaces", "formula": "Ga48La24Ta24O108Sb40", "method": "A stack is periodic, with two abrupt interfaces on GaSb(001), and has no native oxide, interlayer, hydrogen or fixed charge. Both of the channel's faces end in Ga. The insulator has just enough extra anions to take the electrons of the faces' cut bonds. The insulator was melted and quenched between the faces by the learned potential PET-MAD, with every mass set to 25 u, under restraints that keep the channel whole, its back bonds free of anions, the anions apart and the film unpolarised. Then r²SCAN relaxed it for up to about eight steps at one k-point, with the channel's inner planes held, and lined up the two sides by the potentials at their atoms. The insulator's edges are medians over 6 cells of the glass alone, which PET-MAD quenched and r²SCAN relaxed. They are from PBE0 with 1/ε∞ of exact exchange, in one snapshot of PET-MAD's zero-point and 300 K vibrations. The channel's edges are HSE06's at r²SCAN's lattice, with the valence edge raised as spin–orbit coupling raises r²SCAN's. The code is our DFT code, but for the channel's lattice and spin–orbit shift and the glass's ε∞, which are VASP's.", "check_against_measurements": {"summary": "This method failed its check, against internal photoemission from one group on 12 channels and photoemission from seven groups on silicon. Between channels, a change in the insulator's conduction edge over the channel's valence edge was 0.68 eV off (root mean square), where 0.5 was allowed and predicting no change gives 0.70. A change of insulator was 0.69 eV off for electrons, against 0.64, and 0.87 for holes, against 0.92. Without silica, both were about twice as far off as predicting no change. Against internal photoemission, the conduction edges of insulators other than silica lay 0.5 eV too low on silicon, on average, and 0.5 eV too high on germanium. Barriers for holes were 0.7 eV too high on average, and Al₂O₃'s and HfO₂'s on silicon 0.9 to 2.3 eV too high. Nine of the alloy channels weren't compared, SiGe among them. The channel's gap, which the barrier for electrons subtracts, is unchecked, as are the density, the permittivity and the bonds.", "properties": {}}, "caveats": ["The potential feels no long-range field, and it sets where the ions near the interface end up, and so the interface's dipole. Melting eight pairs again in r²SCAN moved their mean barriers by up to 0.7 eV, and the standard errors leave that out.", "A stack has a gap if r²SCAN gives it over 0.3 eV at its one k-point. The others are averaged in, and the mean is unsound if they are the majority.", "By our own rule, a cell is partly crystallised if its cations' strongest Bragg peak is over half a perfect crystal's. Glassy ones have 0.15 to 0.4 of it, and some lie between.", "The hybrid's gaps of these glasses can miss those of real films by about 2 eV either way. Silica's is 9.9 eV against a measured 8.9 (Afanas'ev and Stesmans, 2000)."], "this_stack": {"electron_barrier_ev": 1.859, "hole_barrier_ev": 3.422, "r2scan_gap_at_one_k_point_ev": 0.989}, "mean_of_all_stacks": {"electron_barrier_ev": 2.009, "hole_barrier_ev": 3.271, "percent_with_a_gap": 100.0}, "partly_crystallised": false, "strongest_bragg_peak_of_the_cations": 0.184, "mean_atom_of_the_channel_faces": {"bonds_to_insulator_anions": 2.062, "bonds_to_insulator_cations": 0.0, "bonds_along_the_face": 0.0, "share_with_under_four_bonds": 0.0}, "largest_force_left_ev_angstrom": 0.298, "quench_ps": 13.8, "structure_from_learned_potential": {"lattice_angstrom": [[12.272, 0.0, 0.0], [0.0, 12.272, 0.0], [0.0, 0.0, 34.497]], "sites_fractional": [["Ga", 0.9561, 0.9598, 0.4472], ["Ga", 0.284, 0.2888, 0.4427], ["Ga", 0.0394, 0.5209, 0.4526], ["Ga", 0.2245, 0.7183, 0.4472], ["Ga", 0.5329, 0.0348, 0.4469], ["Ga", 0.732, 0.2421, 0.4422], ["Ga", 0.4704, 0.4774, 0.4452], ["Ga", 0.752, 0.7798, 0.4486], ["Sb", 0.1301, 0.3855, 0.4005], ["Sb", 0.3746, 0.1245, 0.4035], ["Sb", 0.1158, 0.8671, 0.4041], ["Sb", 0.3697, 0.6226, 0.4008], ["Sb", 0.6188, 0.3781, 0.399], ["Sb", 0.8775, 0.1253, 0.4032], ["Sb", 0.6227, 0.8833, 0.3998], ["Sb", 0.8731, 0.6239, 0.4096], ["Ga", 0.0029, 0.252, 0.3575], ["Ga", 0.2445, 0.996, 0.3586], ["Ga", 0.9936, 0.7445, 0.3584], ["Ga", 0.2522, 0.5023, 0.3542], ["Ga", 0.4969, 0.2474, 0.356], ["Ga", 0.7524, 0.003, 0.3559], ["Ga", 0.499, 0.7495, 0.357], ["Ga", 0.7525, 0.5047, 0.3584], ["Sb", 0.125, 0.125, 0.3113], ["Sb", 0.375, 0.375, 0.3113], ["Sb", 0.125, 0.625, 0.3113], ["Sb", 0.375, 0.875, 0.3113], ["Sb", 0.625, 0.125, 0.3113], ["Sb", 0.875, 0.375, 0.3113], ["Sb", 0.625, 0.625, 0.3113], ["Sb", 0.875, 0.875, 0.3113], ["Ga", 0.0, 0.0, 0.2668], ["Ga", 0.25, 0.25, 0.2668], ["Ga", 0.0, 0.5, 0.2668], ["Ga", 0.25, 0.75, 0.2668], ["Ga", 0.5, 0.0, 0.2668], ["Ga", 0.75, 0.25, 0.2668], ["Ga", 0.5, 0.5, 0.2668], ["Ga", 0.75, 0.75, 0.2668], ["Sb", 0.125, 0.375, 0.2223], ["Sb", 0.375, 0.125, 0.2223], ["Sb", 0.125, 0.875, 0.2223], ["Sb", 0.375, 0.625, 0.2223], ["Sb", 0.625, 0.375, 0.2223], ["Sb", 0.875, 0.125, 0.2223], ["Sb", 0.625, 0.875, 0.2223], ["Sb", 0.875, 0.625, 0.2223], ["Ga", 0.0, 0.25, 0.1779], ["Ga", 0.25, 0.0, 0.1779], ["Ga", 0.0, 0.75, 0.1779], ["Ga", 0.25, 0.5, 0.1779], ["Ga", 0.5, 0.25, 0.1779], ["Ga", 0.75, 0.0, 0.1779], ["Ga", 0.5, 0.75, 0.1779], ["Ga", 0.75, 0.5, 0.1779], ["Sb", 0.125, 0.125, 0.1334], ["Sb", 0.375, 0.375, 0.1334], ["Sb", 0.125, 0.625, 0.1334], ["Sb", 0.375, 0.875, 0.1334], ["Sb", 0.625, 0.125, 0.1334], ["Sb", 0.875, 0.375, 0.1334], ["Sb", 0.625, 0.625, 0.1334], ["Sb", 0.875, 0.875, 0.1334], ["Ga", 0.0036, 0.9932, 0.0864], ["Ga", 0.259, 0.2383, 0.0902], ["Ga", 0.0022, 0.4976, 0.0921], ["Ga", 0.2574, 0.7478, 0.0883], ["Ga", 0.511, 0.9931, 0.0864], ["Ga", 0.7481, 0.2447, 0.087], ["Ga", 0.5039, 0.4994, 0.0893], ["Ga", 0.756, 0.7475, 0.0879], ["Sb", 0.1299, 0.3712, 0.0523], ["Sb", 0.3884, 0.1253, 0.0431], ["Sb", 0.1356, 0.865, 0.0409], ["Sb", 0.3946, 0.6328, 0.0432], ["Sb", 0.6241, 0.376, 0.0439], ["Sb", 0.8737, 0.1161, 0.0404], ["Sb", 0.648, 0.8735, 0.0385], ["Sb", 0.8849, 0.6165, 0.0459], ["Ga", 0.9732, 0.2868, 0.0114], ["Ga", 0.2631, 0.9997, 0.0005], ["Ga", 0.051, 0.6892, 0.0046], ["Ga", 0.26, 0.4946, 0.0119], ["Ga", 0.4586, 0.3005, 0.0017], ["Ga", 0.7627, 0.0029, 0.9844], ["Ga", 0.5617, 0.7134, 0.9967], ["Ga", 0.7664, 0.4854, 0.001], ["Ta", 0.157, 0.1004, 0.5015], ["O", 0.5277, 0.9716, 0.4957], ["O", 0.2303, 0.1869, 0.6441], ["O", 0.0313, 0.0115, 0.4924], ["O", 0.3959, 0.8446, 0.7244], ["La", 0.8958, 0.3582, 0.9199], ["O", 0.8716, 0.3547, 0.8516], ["O", 0.9621, 0.971, 0.8555], ["La", 0.6527, 0.8884, 0.9048], ["Ta", 0.5301, 0.947, 0.7146], ["O", 0.6428, 0.1556, 0.5537], ["Ta", 0.1044, 0.1476, 0.9382], ["O", 0.4484, 0.2296, 0.6731], ["La", 0.1461, 0.1607, 0.8409], ["Ta", 0.1246, 0.1198, 0.6819], ["O", 0.638, 0.5665, 0.8785], ["O", 0.177, 0.8932, 0.5672], ["O", 0.6561, 0.7371, 0.4894], ["La", 0.8178, 0.139, 0.6846], ["O", 0.5809, 0.849, 0.7626], ["O", 0.212, 0.257, 0.7104], ["O", 0.4406, 0.4683, 0.864], ["O", 0.5428, 0.4221, 0.7326], ["O", 0.5704, 0.6401, 0.7273], ["O", 0.0042, 0.4479, 0.4983], ["La", 0.7032, 0.9961, 0.5203], ["Ta", 0.9472, 0.3952, 0.6234], ["O", 0.3648, 0.7979, 0.8003], ["O", 0.8709, 0.3772, 0.9909], ["Ta", 0.2406, 0.9464, 0.6109], ["O", 0.1606, 0.585, 0.9843], ["O", 0.4326, 0.2199, 0.8771], ["O", 0.3863, 0.8022, 0.8907], ["O", 0.1172, 0.0196, 0.6322], ["O", 0.5021, 0.7413, 0.5545], ["O", 0.7907, 0.7155, 0.9067], ["O", 0.0167, 0.6993, 0.9527], ["O", 0.6125, 0.8196, 0.6872], ["La", 0.3524, 0.6488, 0.8545], ["O", 0.4429, 0.0527, 0.7414], ["La", 0.9798, 0.8153, 0.9028], ["O", 0.8179, 0.8824, 0.559], ["O", 0.1365, 0.712, 0.8911], ["O", 0.9137, 0.3186, 0.5644], ["O", 0.2848, 0.0311, 0.4986], ["O", 0.8341, 0.9473, 0.9342], ["O", 0.4936, 0.9779, 0.6624], ["Ta", 0.7546, 0.8714, 0.6087], ["Ta", 0.8808, 0.0702, 0.8989], ["Ta", 0.7757, 0.2244, 0.5837], ["O", 0.5203, 0.6451, 0.8113], ["O", 0.7056, 0.593, 0.5486], ["O", 0.0298, 0.014, 0.9277], ["La", 0.5226, 0.1147, 0.6112], ["O", 0.6899, 0.7367, 0.6199], ["Ta", 0.451, 0.1978, 0.8254], ["O", 0.0791, 0.7978, 0.684], ["La", 0.5722, 0.2932, 0.5127], ["La", 0.9888, 0.9757, 0.5681], ["O", 0.1713, 0.1095, 0.9838], ["O", 0.6409, 0.3385, 0.875], ["Ta", 0.4703, 0.7277, 0.7694], ["O", 0.8732, 0.2569, 0.6314], ["O", 0.795, 0.9659, 0.6492], ["O", 0.1236, 0.1377, 0.5515], ["O", 0.4048, 0.6547, 0.6684], ["Ta", 0.6892, 0.6186, 0.9269], ["O", 0.0832, 0.5854, 0.7491], ["O", 0.7441, 0.5904, 0.683], ["O", 0.9575, 0.5634, 0.8187], ["O", 0.7193, 0.2714, 0.7205], ["O", 0.5587, 0.1003, 0.8141], ["La", 0.3504, 0.3626, 0.9162], ["O", 0.1091, 0.0225, 0.7972], ["O", 0.503, 0.524, 0.5723], ["Ta", 0.0002, 0.9135, 0.8049], ["O", 0.5361, 0.5266, 0.4915], ["La", 0.4907, 0.7947, 0.6316], ["O", 0.211, 0.2137, 0.9067], ["O", 0.1054, 0.8109, 0.7769], ["O", 0.4555, 0.2857, 0.57], ["O", 0.316, 0.7755, 0.4821], ["O", 0.3133, 0.9558, 0.9523], ["O", 0.956, 0.4357, 0.6757], ["O", 0.7536, 0.0481, 0.8685], ["Ta", 0.0721, 0.6625, 0.7948], ["O", 0.9841, 0.0161, 0.6882], ["O", 0.8479, 0.1019, 0.561], ["O", 0.6917, 0.4838, 0.8066], ["O", 0.6933, 0.833, 0.841], ["O", 0.372, 0.9966, 0.5903], ["O", 0.6259, 0.9413, 0.592], ["O", 0.6603, 0.6007, 0.9854], ["Ta", 0.3926, 0.4205, 0.5796], ["Ta", 0.315, 0.2981, 0.6704], ["Ta", 0.5834, 0.6437, 0.5239], ["O", 0.0417, 0.488, 0.9091], ["Ta", 0.9567, 0.4091, 0.8138], ["O", 0.882, 0.949, 0.7762], ["O", 0.9636, 0.7679, 0.8279], ["O", 0.653, 0.0412, 0.7257], ["La", 0.0706, 0.3888, 0.7238], ["O", 0.5134, 0.3261, 0.8054], ["O", 0.771, 0.4951, 0.9416], ["O", 0.6416, 0.0291, 0.9558], ["O", 0.3181, 0.1563, 0.8041], ["O", 0.3203, 0.3953, 0.6265], ["Ta", 0.713, 0.7145, 0.7103], ["O", 0.402, 0.3544, 0.4668], ["O", 0.2904, 0.8325, 0.6407], ["O", 0.8634, 0.5051, 0.6013], ["O", 0.995, 0.1813, 0.8876], ["O", 0.0886, 0.336, 0.8112], ["La", 0.6079, 0.173, 0.9139], ["O", 0.272, 0.5421, 0.9134], ["O", 0.5406, 0.4876, 0.6583], ["O", 0.1988, 0.0305, 0.7146], ["O", 0.0115, 0.216, 0.698], ["O", 0.6929, 0.1749, 0.6281], ["O", 0.9377, 0.8456, 0.6185], ["Ta", 0.5828, 0.4391, 0.8433], ["O", 0.3708, 0.6259, 0.7444], ["La", 0.5484, 0.2266, 0.7337], ["O", 0.8332, 0.8966, 0.4699], ["O", 0.8434, 0.801, 0.6999], ["O", 0.9054, 0.3876, 0.7638], ["O", 0.4978, 0.0059, 0.8941], ["La", 0.6992, 0.972, 0.7986], ["O", 0.2589, 0.003, 0.866], ["Ta", 0.9553, 0.8716, 0.6721], ["O", 0.6323, 0.1428, 0.4662], ["La", 0.8327, 0.4532, 0.5265], ["O", 0.3427, 0.3937, 0.9847], ["La", 0.2547, 0.7273, 0.7008], ["La", 0.7305, 0.4559, 0.7377], ["O", 0.0888, 0.3978, 0.6067], ["O", 0.1805, 0.241, 0.4818], ["O", 0.1246, 0.63, 0.4687], ["La", 0.6769, 0.5356, 0.6154], ["O", 0.7472, 0.3244, 0.4876], ["O", 0.2824, 0.4365, 0.5452], ["Ta", 0.4627, 0.5301, 0.7019], ["Ta", 0.1323, 0.5959, 0.9262], ["La", 0.7592, 0.6646, 0.8262], ["O", 0.0267, 0.262, 0.9604], ["O", 0.192, 0.6187, 0.8199], ["La", 0.1106, 0.3498, 0.5422], ["O", 0.3335, 0.4349, 0.7005], ["O", 0.5806, 0.7327, 0.9408], ["O", 0.8103, 0.1781, 0.928], ["O", 0.7659, 0.6718, 0.7594], ["Ta", 0.3587, 0.9457, 0.9006], ["La", 0.3817, 0.88, 0.524], ["O", 0.4954, 0.2763, 0.951], ["O", 0.7001, 0.357, 0.5688], ["La", 0.2907, 0.9691, 0.7709]]}, "structure_after_r2scan": {"lattice_angstrom": [[12.272, 0.0, 0.0], [0.0, 12.272, 0.0], [0.0, 0.0, 34.497]], "sites_fractional": [["Ga", 0.9586, 0.9701, 0.4483], ["Ga", 0.2833, 0.2905, 0.4418], ["Ga", 0.0432, 0.5237, 0.4528], ["Ga", 0.2246, 0.726, 0.4454], ["Ga", 0.5325, 0.0407, 0.4457], ["Ga", 0.7291, 0.2484, 0.4418], ["Ga", 0.4707, 0.4795, 0.442], ["Ga", 0.7535, 0.7858, 0.4475], ["Sb", 0.1309, 0.3888, 0.4003], ["Sb", 0.373, 0.1264, 0.4034], ["Sb", 0.1124, 0.8722, 0.4039], ["Sb", 0.369, 0.627, 0.3998], ["Sb", 0.6176, 0.3793, 0.3967], ["Sb", 0.8772, 0.1313, 0.4037], ["Sb", 0.6237, 0.8885, 0.399], ["Sb", 0.8734, 0.6262, 0.4103], ["Ga", 0.0048, 0.2542, 0.3575], ["Ga", 0.2443, 0.9966, 0.3586], ["Ga", 0.9937, 0.7451, 0.3585], ["Ga", 0.2533, 0.5039, 0.3538], ["Ga", 0.4958, 0.2462, 0.3554], ["Ga", 0.7551, 0.0061, 0.3559], ["Ga", 0.501, 0.7516, 0.3568], ["Ga", 0.7543, 0.5066, 0.3582], ["Sb", 0.125, 0.125, 0.3113], ["Sb", 0.375, 0.375, 0.3113], ["Sb", 0.125, 0.625, 0.3113], ["Sb", 0.375, 0.875, 0.3113], ["Sb", 0.625, 0.125, 0.3113], ["Sb", 0.875, 0.375, 0.3113], ["Sb", 0.625, 0.625, 0.3113], ["Sb", 0.875, 0.875, 0.3113], ["Ga", 0.0, 0.0, 0.2668], ["Ga", 0.25, 0.25, 0.2668], ["Ga", 0.0, 0.5, 0.2668], ["Ga", 0.25, 0.75, 0.2668], ["Ga", 0.5, 0.0, 0.2668], ["Ga", 0.75, 0.25, 0.2668], ["Ga", 0.5, 0.5, 0.2668], ["Ga", 0.75, 0.75, 0.2668], ["Sb", 0.125, 0.375, 0.2223], ["Sb", 0.375, 0.125, 0.2223], ["Sb", 0.125, 0.875, 0.2223], ["Sb", 0.375, 0.625, 0.2223], ["Sb", 0.625, 0.375, 0.2223], ["Sb", 0.875, 0.125, 0.2223], ["Sb", 0.625, 0.875, 0.2223], ["Sb", 0.875, 0.625, 0.2223], ["Ga", 0.0, 0.25, 0.1779], ["Ga", 0.25, 0.0, 0.1779], ["Ga", 0.0, 0.75, 0.1779], ["Ga", 0.25, 0.5, 0.1779], ["Ga", 0.5, 0.25, 0.1779], ["Ga", 0.75, 0.0, 0.1779], ["Ga", 0.5, 0.75, 0.1779], ["Ga", 0.75, 0.5, 0.1779], ["Sb", 0.125, 0.125, 0.1334], ["Sb", 0.375, 0.375, 0.1334], ["Sb", 0.125, 0.625, 0.1334], ["Sb", 0.375, 0.875, 0.1334], ["Sb", 0.625, 0.125, 0.1334], ["Sb", 0.875, 0.375, 0.1334], ["Sb", 0.625, 0.625, 0.1334], ["Sb", 0.875, 0.875, 0.1334], ["Ga", 0.0013, 0.9949, 0.0849], ["Ga", 0.2565, 0.2386, 0.0892], ["Ga", 0.0009, 0.4981, 0.0921], ["Ga", 0.2556, 0.7513, 0.0876], ["Ga", 0.5071, 0.9964, 0.0858], ["Ga", 0.7452, 0.245, 0.0863], ["Ga", 0.5024, 0.5008, 0.0889], ["Ga", 0.7548, 0.7494, 0.0878], ["Sb", 0.1242, 0.3699, 0.0509], ["Sb", 0.3834, 0.1255, 0.04], ["Sb", 0.1339, 0.8668, 0.0386], ["Sb", 0.3903, 0.6324, 0.0424], ["Sb", 0.6176, 0.3748, 0.0426], ["Sb", 0.8663, 0.1173, 0.0377], ["Sb", 0.6421, 0.8741, 0.0378], ["Sb", 0.8784, 0.6143, 0.046], ["Ga", 0.9647, 0.2905, 0.0095], ["Ga", 0.2555, 0.0048, 0.9952], ["Ga", 0.0417, 0.692, 0.0055], ["Ga", 0.2521, 0.4967, 0.0112], ["Ga", 0.4513, 0.3017, 0.9992], ["Ga", 0.7414, 0.007, 0.983], ["Ga", 0.5558, 0.713, 0.9968], ["Ga", 0.7575, 0.487, 0.9995], ["Ta", 0.1589, 0.1116, 0.5049], ["O", 0.5271, 0.9739, 0.4937], ["O", 0.2419, 0.1232, 0.6448], ["O", 0.0328, 0.0233, 0.4935], ["O", 0.3729, 0.8342, 0.7223], ["La", 0.8844, 0.3594, 0.9178], ["O", 0.8512, 0.3459, 0.8491], ["O", 0.9389, 0.9676, 0.8553], ["La", 0.6328, 0.8885, 0.9038], ["Ta", 0.5038, 0.9391, 0.7139], ["O", 0.6448, 0.1649, 0.5521], ["Ta", 0.0891, 0.1447, 0.9368], ["O", 0.442, 0.2195, 0.6703], ["La", 0.1272, 0.1633, 0.838], ["Ta", 0.1002, 0.0962, 0.6825], ["O", 0.6165, 0.5742, 0.8758], ["O", 0.1746, 0.9356, 0.5658], ["O", 0.6551, 0.7397, 0.4863], ["La", 0.8054, 0.1356, 0.6839], ["O", 0.55, 0.835, 0.762], ["O", 0.1843, 0.2394, 0.6996], ["O", 0.4119, 0.4768, 0.8633], ["O", 0.5277, 0.4179, 0.7163], ["O", 0.5413, 0.6321, 0.7219], ["O", 0.017, 0.4537, 0.5], ["La", 0.7016, 0.0071, 0.5177], ["Ta", 0.9429, 0.4001, 0.621], ["O", 0.3338, 0.7792, 0.7958], ["O", 0.866, 0.385, 0.9883], ["Ta", 0.2382, 0.9829, 0.6121], ["O", 0.1488, 0.5873, 0.9846], ["O", 0.4096, 0.2239, 0.8733], ["O", 0.3804, 0.8116, 0.887], ["O", 0.0797, 0.0127, 0.6317], ["O", 0.4995, 0.7409, 0.5516], ["O", 0.7763, 0.7158, 0.9047], ["O", 0.0025, 0.7016, 0.9537], ["O", 0.5895, 0.8148, 0.6853], ["La", 0.3226, 0.6523, 0.8549], ["O", 0.4148, 0.0423, 0.7406], ["La", 0.9622, 0.8168, 0.9036], ["O", 0.8074, 0.8859, 0.5556], ["O", 0.1239, 0.7156, 0.8918], ["O", 0.9154, 0.3231, 0.566], ["O", 0.2888, 0.0464, 0.4988], ["O", 0.8143, 0.9508, 0.9325], ["O", 0.4796, 0.9793, 0.662], ["Ta", 0.7461, 0.869, 0.6053], ["Ta", 0.8612, 0.0705, 0.8969], ["Ta", 0.7767, 0.2279, 0.5831], ["O", 0.485, 0.6231, 0.806], ["O", 0.7121, 0.6, 0.545], ["O", 0.0123, 0.0118, 0.9268], ["La", 0.5211, 0.12, 0.6088], ["O", 0.6745, 0.737, 0.6173], ["Ta", 0.4273, 0.219, 0.8208], ["O", 0.0566, 0.7835, 0.6801], ["La", 0.5716, 0.3131, 0.5135], ["La", 0.984, 0.9748, 0.5685], ["O", 0.1564, 0.1128, 0.9831], ["O", 0.6054, 0.3445, 0.8664], ["Ta", 0.4417, 0.7122, 0.7643], ["O", 0.8669, 0.2615, 0.6318], ["O", 0.7875, 0.9623, 0.6465], ["O", 0.1331, 0.1624, 0.554], ["O", 0.3904, 0.6553, 0.6596], ["Ta", 0.675, 0.6187, 0.9246], ["O", 0.0511, 0.5722, 0.7512], ["O", 0.7118, 0.5766, 0.6797], ["O", 0.9296, 0.5606, 0.8191], ["O", 0.7011, 0.2618, 0.7208], ["O", 0.5376, 0.1265, 0.8055], ["La", 0.3347, 0.364, 0.9152], ["O", 0.082, 0.0205, 0.797], ["O", 0.5207, 0.5162, 0.5637], ["Ta", 0.9724, 0.9111, 0.8041], ["O", 0.5432, 0.5296, 0.4864], ["La", 0.4788, 0.8095, 0.6252], ["O", 0.1952, 0.2048, 0.9037], ["O", 0.0763, 0.8072, 0.7767], ["O", 0.467, 0.2941, 0.5716], ["O", 0.3141, 0.7853, 0.4802], ["O", 0.2919, 0.9746, 0.9432], ["O", 0.9529, 0.431, 0.6747], ["O", 0.7341, 0.0516, 0.8659], ["Ta", 0.0456, 0.6578, 0.7946], ["O", 0.9625, 0.999, 0.6922], ["O", 0.8496, 0.1077, 0.5599], ["O", 0.6707, 0.4912, 0.8034], ["O", 0.6654, 0.8328, 0.8399], ["O", 0.3781, 0.9968, 0.5887], ["O", 0.6173, 0.9442, 0.5906], ["O", 0.6574, 0.6041, 0.9839], ["Ta", 0.4115, 0.4275, 0.5878], ["Ta", 0.3029, 0.2753, 0.665], ["Ta", 0.5847, 0.6446, 0.5209], ["O", 0.0258, 0.4912, 0.9084], ["Ta", 0.9327, 0.4064, 0.8115], ["O", 0.8503, 0.9476, 0.7774], ["O", 0.9379, 0.7655, 0.8281], ["O", 0.6275, 0.0307, 0.7272], ["La", 0.0534, 0.3744, 0.7234], ["O", 0.4773, 0.3516, 0.7992], ["O", 0.7525, 0.4913, 0.9377], ["O", 0.6232, 0.0349, 0.9529], ["O", 0.2954, 0.1763, 0.7996], ["O", 0.2948, 0.3364, 0.6167], ["Ta", 0.6882, 0.7066, 0.706], ["O", 0.4004, 0.3598, 0.4652], ["O", 0.2746, 0.8567, 0.6382], ["O", 0.8584, 0.5127, 0.6015], ["O", 0.979, 0.1779, 0.8857], ["O", 0.0649, 0.3328, 0.8071], ["La", 0.5931, 0.179, 0.9084], ["O", 0.2552, 0.5445, 0.9148], ["O", 0.4807, 0.4731, 0.6396], ["O", 0.1717, 0.011, 0.7168], ["O", 0.9889, 0.1985, 0.699], ["O", 0.6911, 0.1739, 0.6269], ["O", 0.9194, 0.8341, 0.615], ["Ta", 0.5518, 0.4562, 0.8384], ["O", 0.3442, 0.6097, 0.7338], ["La", 0.5313, 0.2158, 0.7318], ["O", 0.8349, 0.9031, 0.4686], ["O", 0.822, 0.7837, 0.6938], ["O", 0.881, 0.3831, 0.7618], ["O", 0.4876, 0.013, 0.8879], ["La", 0.6661, 0.9747, 0.7977], ["O", 0.2591, 0.9993, 0.852], ["Ta", 0.9346, 0.8616, 0.669], ["O", 0.6293, 0.15, 0.4651], ["La", 0.8419, 0.4566, 0.5252], ["O", 0.3345, 0.3954, 0.9836], ["La", 0.2374, 0.7326, 0.6911], ["La", 0.7086, 0.4518, 0.7365], ["O", 0.0849, 0.4183, 0.6061], ["O", 0.1815, 0.2481, 0.4818], ["O", 0.1291, 0.6337, 0.467], ["La", 0.6717, 0.5374, 0.6101], ["O", 0.7476, 0.3332, 0.4865], ["O", 0.3006, 0.4619, 0.5541], ["Ta", 0.4347, 0.5259, 0.6931], ["Ta", 0.1154, 0.5984, 0.9268], ["La", 0.7418, 0.6694, 0.824], ["O", 0.0142, 0.2625, 0.9581], ["O", 0.1651, 0.6135, 0.8201], ["La", 0.1366, 0.3681, 0.5451], ["O", 0.3149, 0.4171, 0.6915], ["O", 0.5676, 0.7315, 0.9406], ["O", 0.7914, 0.1828, 0.9246], ["O", 0.7376, 0.6695, 0.7556], ["Ta", 0.3474, 0.9553, 0.893], ["La", 0.3781, 0.889, 0.5227], ["O", 0.4852, 0.2811, 0.9479], ["O", 0.7045, 0.3636, 0.5686], ["La", 0.2668, 0.9593, 0.7741]]}, "definitions": "The barrier for holes is the channel's valence edge less the insulator's, and that for electrons is the insulator's conduction edge less the channel's. By our own rule, the glass's valence edge passes over one filled level for every 20 anions, which in oxides usually puts it 0.2 to 0.7 eV under the highest, and with nitrogen can put it further. Its conduction edge passes over up to as many empty levels that are spread over fewer than ten atoms.", "run_times": ["r²SCAN and HSE06 on the channel's crystal in our DFT code (8 atoms): 64 s on 16 vCPUs (AMD EPYC).", "melt, quench and vibrations of the glass with PET-MAD, 6 runs (96 atoms): 707 to 2,110 s each on 4 vCPUs (AMD EPYC, Intel Xeon).", "r²SCAN relaxation of the glass in our DFT code, 6 runs (96 atoms): 249 to 568 s each on 16 vCPUs (AMD EPYC).", "levels of the glass in our DFT code, once with HSE06 and twice with dielectric-dependent PBE0, 6 runs (96 atoms): 239 to 573 s each on 16 vCPUs (AMD EPYC, Intel Xeon).", "melt and quench of the insulator on the channel with PET-MAD, 10 runs (244 atoms): 718 to 1,543 s each on 16 vCPUs (AMD EPYC, Intel Xeon).", "r²SCAN relaxation of the stack in our DFT code, 10 runs (244 atoms): 389 to 604 s each on 16 vCPUs (AMD EPYC, Intel Xeon)."]}